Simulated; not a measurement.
{"formula": "NH4Sn(SO4)F", "space_group": "P2_1/c", "property": "band gap", "method": {"name": "HSE06, without phonons or spin–orbit coupling, but for the values that name the coupling", "program": "dft"}, "notes": ["HSE06's band edges were sought on its k-mesh, at points where the ground state's bands lie at or near their edges, and where its own levels pointed to a narrower gap. So a place that symmetry doesn't fix is usually taken from those bands, and is only rough.", "The change that spin–orbit coupling makes to the gap is from HSE06 made self-consistent with it.", "Coordinates of k are in the reciprocal axes of the conventional cell."], "caution": "The crystal's structure or ground state is in some doubt; see the notes after the results.", "structure": {"cell": {"a": 4.79, "b": 13.935, "c": 8.107, "beta": 89.87}, "sites": [["N", "4e", 0.2354, 0.0518, 0.2399], ["H", "4e", 0.048, 0.0743, 0.2885], ["H", "4e", 0.2325, 0.06, 0.1138], ["H", "4e", 0.2641, -0.0198, 0.2645], ["H", "4e", 0.3979, 0.0902, 0.2901], ["Sn", "4e", 0.1823, 0.7388, 0.9757], ["S", "4e", 0.2793, 0.1443, 0.765], ["O", "4e", 0.1231, 0.1307, 0.6063], ["O", "4e", 0.2045, 0.2405, 0.8323], ["O", "4e", 0.2161, 0.0674, 0.8805], ["O", "4e", 0.4162, 0.6439, 0.7753], ["F", "4e", 0.2708, 0.6309, 0.1363]], "relaxed_in": "r²SCAN+rVV10", "starting_structure": "a measured one from the Crystallography Open Database"}, "values": {"band_gap_eV": 5.3, "gap_type": "indirect", "valence_top_at": "near k = (0.26, 0.06, −0.33)", "conduction_bottom_at": "zone-boundary point k = (0.5, 0, 0)", "least_direct_gap_eV": 5.38, "least_direct_gap_at": "zone-boundary point k = (0.5, 0, 0)", "band_gap_with_spin_orbit_eV": 5.27, "least_direct_gap_with_spin_orbit_eV": 5.36}, "ground_state": {"method": "r²SCAN+rVV10", "program": "dft", "energy_above_hull_meV_per_atom": 45, "band_gap_eV": 4.46, "band_gap_with_spin_orbit_eV": 4.44, "magnetic_order": "none"}, "notes_on_the_results": {"notes": ["The remaining notes are on the crystal's structure and ground state.", "Learned potentials relaxed some other structures of this formula and put them higher, and DFT didn't calculate them, so one may still be lower."], "on_the_method": {"known_error": "In our tests on crystals other than halides to which it gave 4 to 6 eV, HSE06 missed 14 measured band gaps by 0.4 eV on average, nearly always too narrow, and 28 edges of absorption by as much, either way."}}, "run_times": {"this_property": ["HSE06 single point with band energies, 2 runs (48 atoms): 33 s (6 k-points, bands at 2 k-points) and 65 s (12 k-points, bands at 7 k-points) on 16 vCPUs (AMD EPYC).", "HSE06+SOC single point with band energies (48 atoms, 6 k-points, bands at 2 k-points): 2.2 min on 32 vCPUs (AMD EPYC).", "Together these used 98 vCPU-minutes."]}}